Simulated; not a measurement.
{"formula": "Ta2CTe2", "space_group": "P-3m1", "property": "orbital make-up of the electronic states", "method": {"name": "r²SCAN+rVV10, with Löwdin's projections of the states", "program": "our DFT code", "known_error": "In our tests on 61 crystals, our DFT code and VASP agreed within 0.05 eV on a centre and 1 point on a share nine times in ten, but another choice of orbitals often changes a share by 10 to 60% of itself, and typically moves a centre by 0.1 eV, or by 0.3 for an early metal's d and 0.7 for a metal's p."}, "notes": ["Our DFT code projects the states on free atoms' orbitals, made orthogonal by Löwdin's method, and our own script averages over energy, so counts and shares are approximate.", "A shell's centre is the mean energy of the middle 80% of its filled states, over all its element's atoms, and its marks are the means around their 10% and 90% points. Its count includes its share of the bonds, so a formally empty shell has one too.", "Energies are from the Fermi level, and states are counted down to −17 eV. A shell may have gaps between its marks, so its centre is a mean and needn't be a level. Weight in a distant band can pull a mark far out, and the centre too.", "Densities of states are of both spins, and are converged to about 5%, except beside narrow peaks and in dips. Those at the Fermi level are averaged over about 0.1 eV, so beside a steep edge they take in its tail.", "The rest of the states lies in shells that aren't named, such as most elements' outer s, or in no orbital, as between the atoms. Most metals' empty p shells aren't projected on, so their neighbours' counts and shares take in part of that weight.", "These states are calculated without spin–orbit coupling, which would split Ta 5d and Te 5p."], "values": {"filled_shells": {"Ta 5d": {"electrons_per_atom": 3.9, "centre_eV": -3.71, "lower_mark_eV": null, "upper_mark_eV": -0.9}, "C 2p": {"electrons_per_atom": 3.3, "centre_eV": -4.91, "lower_mark_eV": -6.7, "upper_mark_eV": -2.6}, "Te 5s": {"electrons_per_atom": 1.8, "centre_eV": -11.64, "lower_mark_eV": -13.3, "upper_mark_eV": -6.5}, "Te 5p": {"electrons_per_atom": 4.2, "centre_eV": -3.47, "lower_mark_eV": -6.2, "upper_mark_eV": -1.1}}, "states_at_the_fermi_level_per_eV_per_atom": 0.17, "mean_states_per_eV_per_atom_in_ranges_from_the_fermi_level": {"−1.5 to 0 eV": 0.4, "−0.3 to 0 eV": 0.092, "0 to 0.3 eV": 0.31, "0 to 1.5 eV": 0.33}, "shares_at_the_fermi_level_percent": {"Ta 5d": 65, "Te 5p": 28, "C 2p": 3, "Te 5s": 1, "the rest": 4}, "states_at_the_fermi_level_per_eV_per_atom_of_its_element": {"Ta 5d": 0.28, "C 2p": 0.023, "Te 5s": 0.004, "Te 5p": 0.12}}, "structure": {"cell": {"a": 3.419, "c": 9.741}, "sites": [["Ta", "2d", "1/3", "2/3", 0.1127], ["C", "1a", 0, 0, 0], ["Te", "2d", "1/3", "2/3", 0.6815]], "relaxed_in": "r²SCAN+rVV10", "starting_structure": "a calculated one from the Open Quantum Materials Database"}, "ground_state": {"method": "r²SCAN+rVV10", "program": "our DFT code", "energy_above_hull_meV_per_atom": 0, "magnetic_order": "none"}, "notes_on_the_results": {"notes": ["Part of Ta 5d lies far down, among the s bands, which pull its lower mark down to −9.3 eV, so that isn't given as a value.", "Within 1.5 eV of the Fermi level the density of states, per eV and atom and averaged over about 0.1 eV, is highest (0.64) at −0.90 eV. Within 1.5 eV of the Fermi level it is lowest (0.083) at −0.15 eV."]}, "run_times": {"this_property": ["Our DFT code, r²SCAN+rVV10 single point with density of states (5 atoms, 576 k-points, 3,388-point k-mesh for the density of states): 11 s on 16 vCPUs (AMD EPYC)."]}}